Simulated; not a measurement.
{"formula": "SrHo2S4", "space_group": "Pnma", "property": "phonon spectrum", "method": {"name": "harmonic phonons by finite displacements in r²SCAN", "program": "Our DFT code for the forces and phonopy 4.13 for the interpolation, with our own scripts for the force constants and sums", "known_error": "In our tests of r²SCAN on insulators without moments, the highest optical frequency at Γ, without any longitudinal shift, was typically 1.3% from the measured one (91 crystals) and the entropy at 298 K 1.2% (62), with nine in ten within about 6 and 4%, but one soft polar mode was 30% too low."}, "notes": ["The force constants are from frozen waves at 8 distinct wavevectors, on a superlattice that is at least 7 Å across.", "The LO–TO splitting is from Born charges and ε∞ found by perturbation theory in our DFT code with r²SCAN.", "The optical frequencies at Γ are without the shift of the longitudinal modes.", "On a superlattice under 10 Å across the displacements may be off by 5% or more, since it has few of the long waves on which they rest.", "The sums over the modes are given whether or not the crystal survives to each temperature, and leave out anharmonicity and thermal expansion.", "The sums also lack the part of the 4f electrons that are held in the core.", "An instability between the calculated wavevectors could be missed, as could a weak one to a uniform strain.", "The Debye temperature is that of a Debye spectrum with the same mean frequency, and can lie far from the usual one, which rests on the sound waves.", "The dispersion's lines are in the reciprocal axes of the conventional cell, and run from Γ up to the wave that doubles the primitive cell. A point with * is interpolated, which is least sure for the lowest branches, and can make a real mode imaginary. At ζ = 0 the longitudinal modes have their shift for that direction. On a superlattice under 10 Å across, a low mode with * can be off by half or more, as one was in our test of HfVGe.", "Wavevectors q are in the reciprocal axes of the conventional cell.", "Our tests of these vibrations against measurement had no crystal with a partly filled 4f shell in the core.", "The remaining notes are on the crystal's structure and ground state.", "Ho is calculated as trivalent, with its 4f electrons held in the core, so their moment and levels are left out. Its PAW file is pslibrary's, regenerated with an added f projector that was set by agreement with VASP.", "The gap in r²SCAN is usually too narrow, but the 4f levels that are left out, above all Pr's and Tb's, can really lie inside a wide gap, and make the real one narrower still."], "structure": {"cell": {"a": 11.998, "b": 3.967, "c": 14.274}, "sites": [["Sr", "4c", 0.2417, 0.25, 0.1624], ["Ho", "4c", 0.066, 0.25, 0.3896], ["Ho", "4c", 0.0817, 0.25, 0.8996], ["S", "4c", 0.0864, 0.25, 0.5777], ["S", "4c", 0.2936, 0.25, 0.8275], ["S", "4c", 0.3715, 0.25, 0.5275], ["S", "4c", 0.4757, 0.25, 0.2841]], "relaxed_in": "r²SCAN", "starting_structure": "a calculated one from the Materials Project"}, "values": {"has_imaginary_modes": false, "highest_frequency_cm-1": 353, "optical_frequencies_at_gamma_cm-1": [42, 43, 48, 51, 53, 57, 58, 63, 64, 65, 70, 72, 73, 79, 80, 82, 86, 87, 88, 90, 95, 100, 101, 105, 111, 118, 119, 122, 126, 133, 136, 138, 140, 142, 143, 149, 154, 185, 187, 188, 189, 194, 195, 195, 197, 200, 206, 208, 214, 215, 216, 217, 219, 221, 222, 223, 224, 225, 229, 229, 238, 238, 238, 239, 242, 243, 255, 262, 262, 263, 280, 283, 288, 288, 299, 303, 307, 333, 335, 341, 349], "highest_longitudinal_frequency_at_gamma_cm-1": 353, "frequencies_at_zone_boundary_cm-1": {"q = (0, 0, 1/2)": [26, 26, 31, 31, 53, 53, 54, 54, 58, 58, 64, 64, 65, 65, 67, 67, 71, 71, 86, 86, 89, 89, 89, 89, 97, 97, 113, 113, 116, 116, 127, 127, 134, 134, 141, 141, 148, 148, 148, 148, 190, 190, 191, 191, 192, 192, 200, 200, 206, 206, 215, 215, 216, 216, 219, 219, 221, 221, 224, 224, 229, 229, 237, 237, 237, 237, 239, 239, 258, 258, 263, 263, 281, 281, 288, 288, 302, 302, 304, 304, 338, 338, 351, 351], "q = (1/2, 0, 0)": [30, 30, 32, 32, 50, 50, 54, 54, 57, 57, 62, 62, 62, 62, 71, 71, 79, 79, 86, 86, 87, 87, 89, 89, 102, 102, 110, 110, 119, 119, 127, 127, 132, 132, 140, 140, 145, 145, 152, 152, 187, 187, 189, 189, 192, 192, 201, 201, 204, 204, 210, 210, 219, 219, 220, 220, 223, 223, 225, 225, 236, 236, 237, 237, 238, 238, 240, 240, 249, 249, 261, 261, 283, 283, 287, 287, 300, 300, 310, 310, 335, 335, 345, 345], "q = (1/2, 0, 1/2)": [40, 40, 41, 41, 44, 44, 46, 46, 65, 65, 65, 65, 70, 70, 70, 70, 71, 71, 85, 85, 87, 87, 89, 89, 94, 94, 99, 99, 125, 125, 126, 126, 140, 140, 142, 142, 143, 143, 148, 148, 189, 189, 190, 190, 197, 197, 198, 198, 204, 204, 210, 210, 219, 219, 222, 222, 224, 224, 224, 224, 232, 232, 237, 237, 239, 239, 240, 240, 253, 253, 260, 260, 283, 283, 287, 287, 303, 303, 304, 304, 342, 342, 343, 343], "q = (0, 1/2, 0)": [70, 70, 75, 75, 75, 75, 76, 76, 81, 81, 83, 83, 87, 87, 88, 88, 91, 91, 93, 93, 106, 106, 106, 106, 114, 114, 128, 128, 133, 133, 136, 136, 138, 138, 146, 146, 155, 155, 157, 157, 178, 178, 181, 181, 206, 206, 206, 206, 216, 216, 217, 217, 228, 228, 232, 232, 240, 240, 241, 241, 242, 242, 246, 246, 247, 247, 260, 260, 263, 263, 264, 264, 266, 266, 274, 274, 289, 289, 294, 294, 314, 314, 314, 314], "q = (0, 1/2, 1/2)": [70, 70, 73, 73, 75, 75, 76, 76, 82, 82, 83, 83, 87, 87, 87, 87, 89, 89, 93, 93, 105, 105, 105, 105, 117, 117, 129, 129, 133, 133, 134, 134, 140, 140, 143, 143, 154, 154, 160, 160, 178, 178, 181, 181, 206, 206, 206, 206, 216, 216, 216, 216, 231, 231, 233, 233, 234, 234, 241, 241, 244, 244, 245, 245, 252, 252, 258, 258, 261, 261, 263, 263, 268, 268, 271, 271, 290, 290, 295, 295, 314, 314, 314, 314], "q = (1/2, 1/2, 0)": [71, 71, 71, 71, 76, 76, 76, 76, 82, 82, 82, 82, 88, 88, 88, 88, 93, 93, 93, 93, 106, 106, 106, 106, 120, 120, 120, 120, 134, 134, 134, 134, 142, 142, 142, 142, 157, 157, 157, 157, 180, 180, 180, 180, 206, 206, 206, 206, 217, 217, 217, 217, 229, 229, 229, 229, 239, 239, 239, 239, 246, 246, 246, 246, 252, 252, 252, 252, 262, 262, 262, 262, 270, 270, 270, 270, 292, 292, 292, 292, 314, 314, 314, 314], "q = (1/2, 1/2, 1/2)": [72, 72, 72, 72, 76, 76, 76, 76, 83, 83, 83, 83, 88, 88, 88, 88, 91, 91, 91, 91, 105, 105, 105, 105, 123, 123, 123, 123, 134, 134, 134, 134, 141, 141, 141, 141, 158, 158, 158, 158, 180, 180, 180, 180, 206, 206, 206, 206, 217, 217, 217, 217, 231, 231, 231, 231, 236, 236, 236, 236, 247, 247, 247, 247, 254, 254, 254, 254, 263, 263, 263, 263, 268, 268, 268, 268, 293, 293, 293, 293, 314, 314, 314, 314]}, "dispersion_cm-1": {"(ζ, 0, 0)": {"ζ = 0": [0, 0, 0, 42, 44, 48, 51, 53, 57, 58, 64, 64, 65, 70, 72, 73, 79, 80, 82, 86, 87, 88, 90, 95, 100, 103, 105, 118, 119, 120, 122, 126, 133, 138, 138, 140, 143, 149, 149, 154, 185, 187, 188, 189, 194, 195, 195, 197, 200, 208, 214, 215, 216, 217, 219, 221, 222, 222, 223, 224, 229, 229, 238, 238, 238, 239, 242, 243, 251, 255, 261, 263, 279, 283, 288, 288, 299, 302, 307, 312, 334, 335, 341, 349], "ζ = 1/4*": [16, 17, 29, 40, 44, 47, 52, 52, 56, 59, 62, 63, 64, 70, 72, 72, 79, 81, 85, 86, 86, 87, 88, 90, 101, 104, 107, 115, 116, 120, 125, 126, 133, 137, 138, 143, 144, 145, 148, 154, 186, 187, 187, 192, 193, 193, 195, 200, 202, 207, 212, 212, 218, 218, 219, 222, 223, 223, 224, 226, 228, 231, 237, 238, 238, 239, 240, 245, 249, 253, 261, 262, 280, 284, 287, 288, 299, 301, 308, 311, 334, 335, 342, 348], "ζ = 1/2": [30, 30, 32, 32, 50, 50, 54, 54, 57, 57, 62, 62, 62, 62, 71, 71, 79, 79, 86, 86, 87, 87, 89, 89, 102, 102, 110, 110, 119, 119, 127, 127, 132, 132, 140, 140, 145, 145, 152, 152, 187, 187, 189, 189, 192, 192, 201, 201, 204, 204, 210, 210, 219, 219, 220, 220, 223, 223, 225, 225, 236, 236, 237, 237, 238, 238, 240, 240, 249, 249, 261, 261, 283, 283, 287, 287, 300, 300, 310, 310, 335, 335, 345, 345]}, "(0, ζ, 0)": {"ζ = 0": [0, 0, 0, 42, 43, 48, 51, 53, 57, 58, 63, 64, 65, 70, 72, 73, 79, 80, 82, 86, 87, 88, 90, 95, 100, 101, 105, 111, 118, 119, 122, 126, 133, 136, 138, 140, 142, 143, 149, 154, 185, 188, 189, 194, 195, 195, 197, 200, 206, 208, 214, 215, 216, 217, 219, 221, 222, 223, 224, 225, 229, 229, 238, 238, 238, 238, 242, 243, 255, 261, 262, 263, 280, 283, 288, 288, 299, 303, 307, 312, 333, 335, 341, 349], "ζ = 1/4*": [50, 53, 58, 63, 63, 65, 68, 69, 75, 80, 82, 82, 82, 83, 88, 90, 94, 98, 98, 102, 104, 105, 107, 113, 116, 116, 119, 122, 123, 123, 125, 127, 130, 132, 133, 136, 137, 138, 139, 142, 183, 185, 186, 191, 201, 204, 210, 211, 214, 216, 223, 223, 223, 224, 226, 228, 229, 231, 232, 234, 236, 236, 238, 240, 245, 246, 250, 250, 258, 264, 265, 268, 270, 274, 275, 278, 286, 291, 292, 301, 321, 322, 323, 325], "ζ = 1/2": [70, 70, 75, 75, 75, 75, 76, 76, 81, 81, 83, 83, 87, 87, 88, 88, 91, 91, 93, 93, 106, 106, 106, 106, 114, 114, 128, 128, 133, 133, 136, 136, 138, 138, 146, 146, 155, 155, 157, 157, 178, 178, 181, 181, 206, 206, 206, 206, 216, 216, 217, 217, 228, 228, 232, 232, 240, 240, 241, 241, 242, 242, 246, 246, 247, 247, 260, 260, 263, 263, 264, 264, 266, 266, 274, 274, 289, 289, 294, 294, 314, 314, 314, 314]}, "(0, 0, ζ)": {"ζ = 0": [0, 0, 0, 42, 43, 48, 51, 53, 57, 58, 63, 64, 65, 70, 72, 74, 79, 80, 82, 86, 87, 88, 90, 95, 100, 101, 105, 111, 118, 119, 124, 126, 135, 136, 138, 140, 142, 143, 149, 154, 187, 188, 189, 194, 195, 195, 197, 200, 206, 206, 214, 215, 216, 217, 219, 221, 222, 222, 223, 224, 225, 229, 229, 238, 238, 238, 239, 243, 255, 261, 262, 263, 280, 282, 288, 288, 299, 303, 303, 307, 333, 341, 349, 353], "ζ = 1/4*": [13, 16, 28, 36, 44, 48, 50, 57, 58, 61, 63, 65, 65, 67, 70, 72, 76, 77, 85, 86, 87, 88, 88, 90, 98, 101, 108, 113, 115, 121, 124, 127, 134, 134, 140, 141, 143, 143, 149, 153, 188, 189, 190, 192, 194, 194, 198, 200, 206, 206, 214, 215, 216, 217, 218, 220, 221, 222, 223, 224, 229, 229, 230, 237, 237, 238, 239, 241, 256, 260, 263, 263, 281, 282, 288, 288, 300, 303, 303, 306, 335, 340, 350, 352], "ζ = 1/2": [26, 26, 31, 31, 53, 53, 54, 54, 58, 58, 64, 64, 65, 65, 67, 67, 71, 71, 86, 86, 89, 89, 89, 89, 97, 97, 113, 113, 116, 116, 127, 127, 134, 134, 141, 141, 148, 148, 148, 148, 190, 190, 191, 191, 192, 192, 200, 200, 206, 206, 215, 215, 216, 216, 219, 219, 221, 221, 224, 224, 229, 229, 237, 237, 237, 237, 239, 239, 258, 258, 263, 263, 281, 281, 288, 288, 302, 302, 304, 304, 338, 338, 351, 351]}}, "density_of_states": {"bin_width_cm-1": 20, "percent_of_modes": [0, 1, 3, 10, 11, 7, 10, 5, 0, 5, 9, 13, 8, 7, 5, 3, 2, 1]}, "mean_frequency_cm-1": 176, "mean_frequency_by_element_cm-1": {"Sr": 108, "Ho": 108, "S": 228}, "debye_temperature_of_the_mean_frequency_K": 338, "widest_gap_cm-1": 18, "branch_groups": [{"branches": 40, "range_cm-1": [0, 160], "kinetic_energy_percent": {"Ho": 54, "Sr": 29, "S": 17}}, {"branches": 44, "range_cm-1": [178, 353], "kinetic_energy_percent": {"S": 94}}], "zero_point_energy_meV_per_atom": 32.8, "vibrational_free_energy_meV_per_atom": {"50 K": 32, "100 K": 28, "200 K": 10, "298 K": -20, "600 K": -152, "1000 K": -388}, "vibrational_entropy_J_per_K_mol_atoms": {"50 K": 3.6, "100 K": 11.3, "200 K": 24.2, "298 K": 33.1, "600 K": 49.9, "1000 K": 62.5}, "isochoric_heat_capacity_J_per_K_mol_atoms": {"50 K": 7.1, "100 K": 15.1, "200 K": 21.4, "298 K": 23.2, "600 K": 24.5, "1000 K": 24.8}, "isochoric_specific_heat_at_298_K_J_per_g_K": 0.298, "mean_on_site_force_constant_N_per_m": {"Sr": 66, "Ho": 141, "S": 105}, "rms_displacement_along_one_axis_at_298_K_Å": {"Sr": 0.099, "Ho": 0.084, "S": 0.09}, "rms_displacement_along_one_axis_at_0_K_Å": {"Sr": 0.044, "Ho": 0.034, "S": 0.051}, "rms_displacement_by_axis_at_298_K_Å": {"Sr": {"a": 0.109, "b": 0.089, "c": 0.1}, "Ho": {"a": 0.09, "b": 0.078, "c": 0.084}, "S": {"a": 0.095, "b": 0.084, "c": 0.091}}}, "ground_state": {"method": "r²SCAN", "program": "our DFT code", "energy_above_hull_meV_per_atom": 0, "magnetic_order_without_4f_moments": "none"}, "notes_on_the_results": {"notes": ["The zone's boundary is listed only where a wave doubles the cell. The softest mode there has 62% of its kinetic energy on Ho, 22% on S and 16% on Sr, and moves the atoms mostly along a."]}, "run_times": {"this_property": ["Our DFT code, r²SCAN single point, 115 runs: from 17 s (28 atoms, 48 k-points) to 86 s (56 atoms, 24 k-points) on 16 vCPUs (AMD EPYC), summing to 96 min.", "Our DFT code, r²SCAN DFPT permittivity and Born charges with their ground state (28 atoms, 24 k-points, 160-point k-mesh for the field's response in a reduced basis): 5.4 min on 16 vCPUs (AMD EPYC).", "phonopy, phonon spectrum and thermal properties from given force constants (28 atoms): 4 s on 4 vCPUs (AMD EPYC).", "phonopy, phonon density of states from given force constants (28 atoms): 2 s on 4 vCPUs (AMD EPYC).", "phonopy, phonon dispersion from given force constants (28 atoms): 2 s on 4 vCPUs (AMD EPYC).", "Together these used 27 vCPU-hours."]}}